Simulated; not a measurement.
{"formula": "Sc4PdCuGa2", "space_group": "R-3m", "property": "plasma frequency and Fermi velocity", "method": {"name": "r²SCAN", "program": "The DFT code and BoltzTraP2 26.3.1", "known_error": "In our tests on 28 metals, its plasma frequencies missed the measured ones by 13% in the median and were mostly too high, most of all in the magnets Fe and FeSn, at 1.7 and 2.6 times the measured."}, "notes": ["BoltzTraP2 interpolated the bands from 144 irreducible k-points. The sums over the Fermi surface are at 300 K, without spin–orbit coupling. The plasma frequency is Drude's, unscreened. All electrons are taken to have one mean free path λ, which isn't calculated. Correlations that make electrons heavier are left out."], "values": {"plasma_frequency_eV": 3.4, "rms_fermi_velocity_1e5_m_per_s": 4.06, "resistivity_times_mean_free_path_1e-16_ohm_m2": 19.2, "lowest_plasma_frequency_eV": 3.39, "highest_plasma_frequency_eV": 3.4, "resistivity_times_mean_free_path_along_best_axis_1e-16_ohm_m2": 18.9, "resistivity_times_mean_free_path_along_worst_axis_1e-16_ohm_m2": 19.9}, "structure": {"cell": {"a": 4.682, "c": 22.94}, "sites": [["Sc", "6c", 0, 0, 0.1257], ["Sc", "6c", 0, 0, 0.3757], ["Pd", "3a", 0, 0, 0], ["Cu", "3b", 0, 0, 0.5], ["Ga", "6c", 0, 0, 0.249]], "relaxed_in": "r²SCAN", "starting_structure": "a calculated one from the Alexandria database"}, "ground_state": {"method": "r²SCAN", "program": "dft", "energy_above_hull_meV_per_atom": 18, "magnetic_order": "none"}, "notes_on_the_results": {"notes": ["The plasma frequency is 3.40 eV in the ab plane and 3.39 along c, with a root mean square of 3.40. On their own k-mesh, these sums have 0.49 states per eV and atom at the Fermi level.", "The resistivity times λ is 18.9 × 10⁻¹⁶ Ω m² in the ab plane and 19.9 along c, with a harmonic mean of 19.2."]}, "run_times": {"this_property": ["r²SCAN single point with band energies, 2 runs (8 atoms, 338 k-points): 13 s (bands at 58 k-points) and 20 s (bands at 144 k-points) on 4 vCPUs (AMD EPYC).", "r²SCAN single point with band energies (8 atoms, 338 k-points, bands at 320 k-points): 14 s on 16 vCPUs (AMD EPYC).", "BoltzTraP2, band interpolation and Boltzmann transport, 2 runs (8 atoms, 6 bands): 5 s (58 irreducible k-points) and 5 s (144 irreducible k-points) on 4 vCPUs (Intel Xeon).", "Together these used 6.6 vCPU-minutes."]}}